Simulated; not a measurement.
{"material": "amorphous Ge₃₉Sb₃₁Te₃₀", "family": "selector and phase-change alloys", "design": {"base": "Ge", "second": "Te", "second_percent": 30, "third": "Sb", "third_percent": 31, "fourth": null, "fourth_percent": 0}, "nominal_atomic_percent": {"Ge": 39.0, "Sb": 31.0, "Te": 30.0}, "method": "One cell of this glass, which learned potentials quenched from the melt and DFT then relaxed. One cell's values scatter about the glass's. The melts were cooled under a load, which was chosen to bring six trial glasses near their measured densities. So fast a quench leaves more disorder than a real glass has, and the composition may really crystallise or unmix. The cells were relaxed in r²SCAN+rVV10 at one k-point, without spin, first by VASP and then more tightly by our DFT code, which moved this cell's atoms by up to 0.07 Å. The density, the neighbours, the spectrum and HSE06's levels are our DFT code's, of the cells as it left them. The moduli, the formation energy and any dielectric constant are VASP's, of the cells as VASP had left them. A cell counts as relaxed if no force is over 0.15 eV/Å. A learned potential proposes how the ions follow a strain or a field, and directions in which it slides are pinned. That can leave one cell's modulus a fifth too high. The moduli are Voigt's averages, an upper bound. Neighbours are counted within 0.4 Å of the sum of their covalent radii but not across four-membered rings, and their means are over the atoms. The mean bond length averages each kind of bond's median. The formation energy is from the elements' crystals and molecules, whose runs had their own cutoff and k-meshes, with no correction. The electrons' responses are plain r²SCAN's. The spectrum is our DFT code's, of independent electrons on a 2×2×2 mesh, with the empty bands raised by HSE06's shift. Tauc's line is fitted where α is 100,000 to 400,000 per cm. The index is at 1550 nm, from that spectrum alone. The index leaves out the defects' absorption, below the Tauc gap or under 0.25 eV in r²SCAN. A nearly gapless cell's index can be a fifth from the others'. In plain r²SCAN this cell's gap is 0.28 eV at Γ, but 0.04 eV on the spectrum's mesh, so a gap at Γ overstates its band gap.", "check_against_measurements": {"summary": "Against measurements on chalcogenide films and glasses, this method's mean error, and its root-mean-square error in a change, were: density 3% low and 4% (32 cases, and 1 with no value); Young's modulus 14% low and 20% (32 cases); index 7% high and 11% (18 cases); dielectric constant κ 4% high and 24% (8 cases, and 2 with no value); Tauc gap 22% low and 29% (27 cases). Over amorphous materials of all sorts, they were 1% high and 2% for 50 bond lengths, and 1% high and 13% for 53 coordination numbers. Between like materials the Tauc gap did no better than predicting no change. There were too few cases to judge dielectric constant κ. No formation energy or thermal conductivity was compared. The check didn't have our DFT code's relaxation, spectra and levels, so the errors with those are untested.", "properties": {"density": {"bar": "met", "least_change_taken_as_resolved": "10%"}, "Young's modulus": {"bar": "missed, with an error in a change of 20%, against a bar of 13% and 44% for predicting no change", "least_change_taken_as_resolved": "22%"}, "refractive index": {"bar": "missed, with an error in a change of 11%, against a bar of 3.5% and 22% for predicting no change", "least_change_taken_as_resolved": "13%"}, "mean bond length": {"bar": "missed, with an error in a change of 2.7% among films, against a bar of 2% and 22% for predicting no change", "least_change_taken_as_resolved": "4%"}, "mean coordination number": {"bar": "missed, with an error in a change of 13% (15% among films), against a bar of 10% and 69% for predicting no change", "least_change_taken_as_resolved": "17%"}}, "failed": {"Tauc gap, between like materials": "an error in a change of 29%, against a bar of 9% and 24% for predicting no change"}}, "atoms_in_the_cell": {"Ge": 38, "Sb": 30, "Te": 29}, "density_g_per_cm3": 5.636, "youngs_modulus_gpa": null, "mean_coordination": 3.113, "mean_bond_length_angstrom": 2.687, "formation_energy_ev_per_atom": 0.108, "refractive_index": 5.197, "bulk_modulus_gpa": null, "shear_modulus_gpa": null, "hse06_gap_between_levels_at_gamma_ev": 0.404, "failures": ["It gave no response to a field. As VASP had left it, its gap in r²SCAN is under 0.25 eV, which is too narrow for a finite field."], "structure_from_the_learned_potential": {"cubic_cell_side_angstrom": 14.419, "positions_angstrom": {"Ge": [[13.417, 4.632, 2.335], [7.273, 6.777, 10.934], [1.467, 10.292, 7.514], [1.52, 4.769, 7.543], [5.558, 8.19, 12.064], [4.928, 11.396, 9.54], [11.861, 0.836, 6.451], [6.927, 7.467, 8.634], [8.862, 6.203, 12.736], [11.02, 8.015, 5.53], [7.705, 6.211, 6.679], [5.181, 14.105, 13.995], [9.098, 11.756, 5.69], [12.965, 3.149, 6.533], [4.816, 11.72, 13.885], [2.428, 11.468, 14.388], [6.029, 0.678, 1.764], [3.992, 3.526, 1.757], [3.458, 6.107, 6.765], [6.624, 10.967, 0.924], [9.407, 1.248, 6.88], [8.913, 13.317, 7.603], [4.442, 7.642, 8.427], [3.877, 1.809, 8.23], [12.201, 5.213, 0.192], [5.649, 10.679, 11.81], [8.587, 7.867, 5.07], [7.637, 2.912, 9.165], [8.467, 7.657, 2.619], [10.852, 7.234, 13.94], [6.531, 13.107, 8.55], [7.465, 9.936, 5.883], [11.356, 14.154, 12.847], [2.632, 14.09, 7.478], [3.92, 9.931, 7.817], [3.271, 0.556, 12.652], [5.592, 5.07, 6.081], [7.133, 5.377, 14.315]], "Sb": [[10.697, 12.532, 9.436], [6.008, 2.954, 14.208], [7.393, 0.134, 12.58], [1.683, 6.569, 0.106], [10.559, 9.026, 1.584], [4.833, 10.643, 5.419], [9.402, 14.168, 0.238], [13.163, 1.72, 13.05], [13.759, 10.089, 9.177], [8.031, 11.854, 11.574], [13.523, 5.343, 8.746], [10.188, 0.638, 10.623], [12.994, 13.243, 7.817], [3.081, 7.235, 4.365], [10.768, 3.073, 13.942], [12.007, 11.584, 12.866], [5.087, 7.103, 0.085], [9.375, 13.014, 3.401], [11.257, 1.743, 2.671], [13.888, 10.254, 3.979], [6.058, 8.736, 2.209], [14.296, 8.867, 0.497], [11.285, 7.061, 8.026], [0.043, 11.86, 11.386], [12.504, 7.678, 3.276], [9.023, 11.308, 14.189], [14.287, 7.605, 10.677], [12.458, 2.377, 10.153], [1.666, 5.153, 2.664], [1.432, 9.728, 12.643]], "Te": [[0.515, 8.352, 5.922], [3.807, 1.285, 3.071], [1.064, 3.002, 5.662], [11.443, 10.595, 6.064], [12.302, 14.01, 4.15], [1.293, 12.185, 5.719], [0.054, 0.577, 9.422], [14.019, 2.104, 1.71], [10.036, 4.226, 11.493], [9.696, 4.749, 7.526], [5.125, 13.425, 6.298], [5.802, 0.896, 9.958], [11.671, 8.261, 11.643], [8.685, 5.103, 1.991], [3.393, 7.382, 10.79], [2.873, 12.948, 9.939], [6.454, 12.571, 2.955], [3.233, 3.14, 13.465], [6.016, 2.623, 6.75], [1.379, 13.852, 14.193], [14.251, 5.048, 13.015], [7.979, 9.809, 8.458], [8.554, 1.14, 4.335], [11.65, 4.126, 4.296], [1.945, 9.921, 2.16], [2.541, 3.564, 9.634], [6.007, 4.527, 10.694], [5.332, 5.494, 3.547], [12.904, 11.892, 1.072]]}}, "structure_relaxed_by_dft": {"cubic_cell_side_angstrom": 14.39, "positions_angstrom": {"Ge": [[13.431, 4.765, 2.338], [7.226, 6.799, 10.921], [1.459, 10.129, 7.502], [1.583, 4.834, 7.536], [5.421, 8.19, 11.978], [4.764, 11.485, 9.548], [11.842, 1.089, 6.603], [6.963, 7.512, 8.617], [8.752, 6.171, 12.771], [11.019, 8.078, 5.467], [7.733, 6.218, 6.677], [5.215, 14.056, 14.024], [9.118, 11.758, 5.663], [12.942, 3.389, 6.496], [4.793, 11.691, 13.952], [2.402, 11.462, 0.002], [6.018, 0.689, 1.818], [3.959, 3.367, 1.696], [3.518, 6.167, 6.71], [6.636, 10.909, 0.997], [9.344, 1.364, 6.894], [8.929, 13.348, 7.554], [4.48, 7.668, 8.394], [3.851, 1.773, 8.237], [12.147, 5.227, 0.182], [5.474, 10.662, 11.793], [8.576, 7.904, 5.058], [7.581, 2.848, 9.057], [8.43, 7.633, 2.612], [10.823, 7.22, 13.79], [6.553, 13.05, 8.582], [7.439, 9.984, 5.828], [11.33, 13.962, 12.934], [2.581, 14.131, 7.122], [3.91, 9.939, 7.842], [3.322, 0.503, 12.643], [5.631, 5.052, 6.031], [6.937, 5.415, 14.293]], "Sb": [[10.756, 12.46, 9.307], [5.913, 2.942, 14.05], [7.388, 14.352, 12.55], [1.812, 6.276, 14.38], [10.505, 8.962, 1.533], [4.732, 10.699, 5.407], [9.28, 13.947, 0.288], [13.008, 1.72, 13.037], [13.71, 10.159, 9.152], [7.908, 11.676, 11.458], [13.551, 5.413, 8.749], [10.177, 0.451, 10.686], [13.074, 13.468, 7.89], [3.078, 7.386, 4.358], [10.687, 3.014, 14.171], [12.143, 11.404, 13.127], [4.97, 7.248, 0.106], [9.577, 13.059, 3.432], [11.556, 1.616, 2.633], [13.808, 10.253, 3.777], [6.012, 8.705, 2.297], [0.043, 8.512, 0.335], [11.378, 7.186, 7.985], [0.074, 11.855, 11.469], [12.452, 7.652, 3.215], [8.968, 11.124, 14.1], [14.235, 7.708, 10.601], [12.232, 2.447, 10.251], [1.78, 5.163, 2.721], [1.57, 9.73, 12.577]], "Te": [[0.589, 8.175, 5.883], [3.634, 1.097, 2.934], [1.068, 3.078, 5.662], [11.528, 10.641, 5.965], [12.464, 14.071, 4.447], [1.457, 11.941, 5.621], [0.014, 0.767, 9.679], [14.24, 2.221, 1.807], [9.538, 3.885, 11.764], [9.758, 4.846, 7.622], [5.155, 13.441, 6.298], [5.786, 0.878, 9.951], [11.424, 8.005, 11.294], [8.563, 5.099, 1.965], [3.308, 7.223, 10.686], [2.711, 13.081, 9.661], [6.625, 12.601, 2.988], [3.113, 3.083, 13.383], [6.0, 2.615, 6.721], [1.375, 13.87, 14.141], [14.122, 4.962, 12.884], [8.078, 9.811, 8.381], [8.693, 1.223, 4.291], [11.559, 4.056, 4.181], [1.911, 9.797, 2.084], [2.592, 3.638, 9.657], [5.956, 4.555, 10.567], [5.314, 5.323, 3.503], [12.864, 12.067, 1.41]]}}, "structure_as_vasp_had_left_it": {"cubic_cell_side_angstrom": 14.406, "positions_angstrom": {"Ge": [[13.431, 4.764, 2.331], [7.226, 6.802, 10.929], [1.46, 10.159, 7.51], [1.575, 4.836, 7.541], [5.422, 8.196, 11.986], [4.78, 11.49, 9.559], [11.851, 1.092, 6.614], [6.957, 7.515, 8.623], [8.767, 6.181, 12.773], [11.031, 8.08, 5.471], [7.734, 6.222, 6.682], [5.229, 14.071, 14.032], [9.133, 11.768, 5.676], [12.942, 3.401, 6.51], [4.807, 11.701, 13.962], [2.413, 11.466, 0.001], [6.009, 0.687, 1.826], [3.944, 3.365, 1.703], [3.513, 6.165, 6.713], [6.652, 10.92, 0.996], [9.35, 1.359, 6.916], [8.942, 13.355, 7.573], [4.471, 7.676, 8.396], [3.851, 1.776, 8.261], [12.156, 5.25, 0.174], [5.494, 10.669, 11.806], [8.584, 7.907, 5.06], [7.594, 2.851, 9.07], [8.442, 7.641, 2.609], [10.831, 7.248, 13.804], [6.564, 13.06, 8.595], [7.449, 9.99, 5.834], [11.362, 13.995, 12.959], [2.594, 14.146, 7.143], [3.912, 9.955, 7.845], [3.335, 0.501, 12.643], [5.632, 5.048, 6.043], [6.95, 5.411, 14.298]], "Sb": [[10.766, 12.466, 9.339], [5.918, 2.932, 14.077], [7.411, 14.374, 12.56], [1.825, 6.288, 14.395], [10.524, 8.987, 1.545], [4.742, 10.71, 5.403], [9.301, 13.981, 0.299], [13.052, 1.743, 13.045], [13.723, 10.194, 9.16], [7.935, 11.684, 11.471], [13.552, 5.414, 8.756], [10.2, 0.464, 10.702], [13.078, 13.466, 7.891], [3.098, 7.373, 4.347], [10.709, 3.028, 14.161], [12.164, 11.426, 13.154], [4.975, 7.246, 0.103], [9.592, 13.069, 3.437], [11.514, 1.626, 2.639], [13.838, 10.258, 3.806], [6.017, 8.711, 2.298], [0.043, 8.521, 0.365], [11.381, 7.201, 7.998], [0.089, 11.875, 11.496], [12.478, 7.655, 3.218], [8.997, 11.147, 14.125], [14.246, 7.729, 10.602], [12.268, 2.447, 10.231], [1.766, 5.159, 2.715], [1.567, 9.723, 12.6]], "Te": [[0.6, 8.196, 5.894], [3.612, 1.082, 2.929], [1.054, 3.068, 5.676], [11.55, 10.647, 5.974], [12.462, 14.095, 4.444], [1.444, 11.984, 5.632], [0.022, 0.735, 9.691], [14.21, 2.209, 1.785], [9.594, 3.915, 11.738], [9.758, 4.852, 7.639], [5.167, 13.456, 6.306], [5.799, 0.873, 9.972], [11.432, 8.031, 11.298], [8.575, 5.101, 1.96], [3.297, 7.239, 10.694], [2.725, 13.087, 9.685], [6.63, 12.61, 2.994], [3.119, 3.086, 13.393], [6.001, 2.608, 6.731], [1.387, 13.883, 14.149], [14.135, 4.991, 12.889], [8.089, 9.814, 8.394], [8.685, 1.215, 4.309], [11.558, 4.076, 4.185], [1.931, 9.815, 2.096], [2.573, 3.644, 9.672], [5.958, 4.553, 10.588], [5.325, 5.331, 3.509], [12.891, 12.086, 1.423]]}}, "notes_on_the_results": {"why_null": "Values of youngs_modulus_gpa, bulk_modulus_gpa and shear_modulus_gpa that aren't known to be sound are left out."}, "run_times": ["melt and quench on a learned NEP in LAMMPS, and an anneal on PET-MAD-S 1.6, 6 runs (97 to 103 atoms): 909 to 1,128 s each on 4 vCPUs (AMD EPYC).", "r²SCAN+rVV10 relaxation in our DFT code, 6 runs (97 to 103 atoms): 55 to 315 s each on 8 vCPUs (AMD EPYC, Intel Xeon).", "r²SCAN optical spectrum and HSE06 levels in our DFT code, 6 runs (97 to 103 atoms): 102 to 205 s each on 16 vCPUs (AMD EPYC, Intel Xeon)."]}